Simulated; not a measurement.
{"formula": "K2ErIO6", "space_group": "R-3m", "property": "refractive index and optical absorption", "method": {"name": "r²SCAN by independent particles, moved to HSE06's gap, without excitons, local fields, phonons or spin–orbit coupling", "program": "our DFT code", "known_error": "We have no test with 4f electrons held in the core, and in our tests on 54 other crystals with direct gaps over 1.2 eV, it missed the refractive index measured below the gap by 3% on average."}, "notes": ["If p, d or f levels of I form a band edge, spin–orbit coupling mixes them, which can brighten a weak or forbidden transition, though not one that parity forbids, and can shrink the spread between polarisations. The 4f electrons of Er are held in the core, so every transition from or to them is missing, and the real crystal can absorb light below these onsets.", "The remaining notes are on the crystal's structure and ground state.", "Er is calculated as trivalent, with its 4f electrons held in the core, so their moment and levels are left out. Its PAW file is pslibrary's, regenerated with an added f projector that was set by agreement with VASP.", "The gap in r²SCAN is usually too narrow, but the 4f levels that are left out, above all Pr's and Tb's, can really lie inside a wide gap, and make the real one narrower still.", "The ground state's values with spin–orbit coupling are our DFT code's without it, plus the changes that VASP finds in r²SCAN, since our DFT code can't add it with our PAW files that hold 4f electrons in the core."], "structure": {"cell": {"a": 6.011, "c": 29.454}, "sites": [["K", "6c", 0, 0, 0.1344], ["K", "6c", 0, 0, 0.2673], ["Er", "6c", 0, 0, 0.4006], ["I", "3a", 0, 0, 0], ["I", "3b", 0, 0, 0.5], ["O", "18h", 0.1435, 0.8565, 0.4608], ["O", "18h", 0.1471, 0.8529, 0.0366]], "relaxed_in": "r²SCAN", "starting_structure": "a calculated one from the Alexandria database"}, "values": {"refractive_index_at_long_wavelengths": 1.74, "electronic_permittivity": 3.04, "refractive_index_at_589_nm": 1.77, "refractive_index_at_589_nm_by_polarisation": {"across c": 1.75, "along c": 1.79}, "birefringence_at_long_wavelengths": 0.034, "birefringence_at_589_nm": 0.037, "abbe_number": 46, "onset_of_direct_absorption_at_1_per_μm_eV": 4.78, "onset_above_band_gap_eV": 0.73, "onset_of_direct_absorption_at_10_per_μm_eV": 5.3, "direct_absorption_at_589_nm_per_μm": 0, "efficiency_of_an_ideal_solar_cell_0.5_μm_thick_by_direct_absorption_percent": 0.0}, "ground_state": {"method": "r²SCAN", "program": "our DFT code", "energy_above_hull_meV_per_atom": 0, "magnetic_order_without_4f_moments": "none"}, "notes_on_the_results": {"notes": ["Every transition is moved up by 1.17 eV, which makes the least direct gap 4.04 eV, as in HSE06. That is also its band gap.", "The transition across r²SCAN's least direct gap, at Γ, is forbidden or nearly so: its Kane energy 2|p|²/m is under 0.01 eV. The first transition at that point whose mean Kane energy is 1 eV or more lies 1.07 eV higher.", "Direct absorption that is under 1 per μm, but can still matter in a thick piece, begins at the least direct gap of 4.04 eV.", "Some polarisation reaches 1 per μm at 4.75 eV, and at 4.88 eV all of them do, a spread of 0.12 eV. By axis, it is first reached at 4.75 eV across c and 4.88 eV along c.", "Up to 11 eV, the mean ε₂, smoothed by 0.1 eV, has peaks of 0.61 at 5.3 eV, 1.5 at 6.2 eV, 1.6 at 6.8 eV and 3.6 at 9.3 eV.", "The onsets share the error of HSE06's gap. In our tests on crystals other than halides to which it gave 4 to 6 eV, HSE06 missed 14 measured band gaps by 0.4 eV on average, nearly always too narrow, and 28 edges of absorption by as much, either way."]}, "run_times": {"this_property": ["Our DFT code, HSE06 single point (20 atoms, 32 k-points): 32 s on 16 vCPUs (Intel Xeon).", "Our DFT code, r²SCAN single point with independent-particle optics (20 atoms, 64 k-points, 156 bands, k·p interpolation between the k-points): 27 s on 4 vCPUs (AMD EPYC).", "Our DFT code, r²SCAN single point with independent-particle optics (20 atoms, 64 k-points, 1 k-point for the optics, 43 empty bands): 10 s on 4 vCPUs (AMD EPYC).", "Together these used 11 vCPU-minutes."]}}